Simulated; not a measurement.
{"formula": "Bi2CuO4", "space_group": "P4/ncc", "property": "orbital make-up of the electronic states", "method": {"name": "r²SCAN, with Löwdin's projections of the states", "program": "our DFT code", "known_error": "In our tests on 61 crystals, our DFT code and VASP agreed within 0.05 eV on a centre and 1 point on a share nine times in ten, but another choice of orbitals often changes a share by 10 to 60% of itself, and typically moves a centre by 0.1 eV, or by 0.3 for an early metal's d and 0.7 for a metal's p."}, "notes": ["Our DFT code projects the states on free atoms' orbitals, made orthogonal by Löwdin's method, and our own script averages over energy, so counts and shares are approximate.", "A shell's centre is the mean energy of the middle 80% of its filled states, over all its element's atoms, and its marks are the means around their 10% and 90% points. Its count includes its share of the bonds, so a formally empty shell has one too.", "What a shell has below the lowest energy that is counted, as in the 2s bands of N, O and F, is left out, so its count can be short.", "Energies are from the valence-band top, and states are counted down to −12 eV, or −17 for Bi 6s. A shell may have gaps between its marks, so its centre is a mean and needn't be a level. Weight in a distant band can pull a mark far out, and the centre too.", "The shares of the highest filled and the lowest empty state are means over any states that are degenerate with them. Those within 0.3 eV can differ, since a flatter band nearby can outweigh that state.", "The rest of the states lies in shells that aren't named, such as most elements' outer s, or in no orbital, as between the atoms. Most metals' empty p shells aren't projected on, so their neighbours' counts and shares take in part of that weight.", "These states are calculated without spin–orbit coupling, which would split Bi 6p.", "The remaining notes are on the crystal's structure and ground state.", "r²SCAN can choose the wrong magnetic order, or give one to a crystal that really has none."], "caution": "The crystal's structure or ground state is in some doubt; see the notes after the results.", "structure": {"origin_choice": 2, "cell": {"a": 8.497, "c": 5.849}, "sites": [["Bi", "8f", 0.0815, 0.9185, 0.25], ["Cu", "4c", 0.25, 0.25, 0.0772], ["O", "16g", 0.0488, 0.1439, 0.0895]], "relaxed_in": "r²SCAN", "starting_structure": "a measured one from the Crystallography Open Database"}, "values": {"filled_shells": {"Bi 6s": {"electrons_per_atom": 1.7, "centre_eV": -9.09, "lower_mark_eV": -10.8, "upper_mark_eV": -2.2}, "Bi 6p": {"electrons_per_atom": 1.5, "centre_eV": -4.11, "lower_mark_eV": -5.9, "upper_mark_eV": -1.5}, "Cu 3d": {"electrons_per_atom": 9.2, "centre_eV": -2.7, "lower_mark_eV": -5.0, "upper_mark_eV": -1.2}, "O 2p": {"electrons_per_atom": 5.0, "centre_eV": -3.45, "lower_mark_eV": -6.3, "upper_mark_eV": -1.3}}, "shares_within_0.3_eV_of_the_valence_band_top_percent": {"O 2p": 60, "Cu 3d": 31, "Bi 6s": 3, "Bi 6p": 2, "the rest": 4}, "shares_within_0.3_eV_of_the_conduction_band_bottom_percent": {"Cu 3d": 53, "O 2p": 34, "Bi 6p": 6, "Bi 6s": 1, "the rest": 6}, "shares_of_the_highest_filled_state_percent": {"O 2p": 64, "Cu 3d": 28, "Bi 6s": 4, "Bi 6p": 2, "the rest": 3}, "shares_of_the_lowest_empty_state_percent": {"Cu 3d": 51, "O 2p": 29, "Bi 6p": 12, "Bi 6s": 1, "the rest": 8}}, "ground_state": {"method": "r²SCAN", "program": "our DFT code", "energy_above_hull_meV_per_atom": 0, "magnetic_order": "antiferromagnetic"}, "notes_on_the_results": {"notes": ["The remaining notes are on the crystal's structure and ground state.", "Without a U, the gap in r²SCAN of a compound with moments on an open d shell can be several times too narrow."]}, "run_times": {"this_property": ["Our DFT code, r²SCAN single point with density of states (28 atoms, 45 k-points, 490-point k-mesh for the density of states, spin-polarised): 2.1 min on 16 vCPUs (AMD EPYC)."]}}